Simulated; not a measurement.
{"series": "Reduction of V(IV) with 1 × L, at a net charge of +1, to V(III), with no proton", "what_changes": "the ligand L", "about": "These values are gathered from the members' own records, and the series may have further members that aren't given here. A pair of members is compared in the methods that have both. The methods disagree on it if two put it in opposite orders, each by more than any stated margin, and it's otherwise too close to tell if one is within that margin. Signs are counted likewise. A percentage is null where the mean size is within the margin. Agreement between methods doesn't show that they're right.", "quantities": [{"quantity": "standard potential against the hydrogen electrode, in V, with 12 outer waters", "methods_and_checks": ["Single points in def2-TZVPD and SMD water, with any CCSD(T) in a local approximation (DLPNO) and near its basis limit, on B3LYP-D4's structures and vibrations of the lowest forms that a learned potential proposed, at 25 °C. Any CCSD(T) has ωB97M-V's outer waters. All methods share their arrangements, which scatter by about 6 kJ/mol a solute, so small differences between members may be chance. Against 76 potentials that were measured, or follow from measured constants, ωB97M-V's values with 12 outer waters were 0.20 V off on average (34% of their mean size), with a mean error of +0.12. The other methods' average misses were: PBE0-D3(BJ) 0.19, r²SCAN-D4 0.31, CCSD(T) 0.08 (on 12). Between like-charged cases that differ only in the ion or the ligand, the 104 changes were off by 35% of their measured mean size, and 96% of the 83 of 0.2 V or more had the right sign. Within one oxidation state, the 46 changes were off by 14% of their measured mean size, and 100% of the 35 of 0.2 V or more had the right sign. The check of ωB97M-V, whose marks were 0.3 V, 50% and 85%, was passed."], "members": [{"member": "chloride", "note": "[VOCl(H₂O)₄]⁺ + e⁻ ⇌ [VCl(OH)₂(H₂O)₃].", "ωB97M-V": 0.41, "PBE0-D3(BJ)": 0.36, "r²SCAN-D4": -0.01}, {"member": "fluoride", "note": "[VOF(H₂O)₄]⁺ + e⁻ ⇌ [VF(OH)₂(H₂O)₃].", "ωB97M-V": 0.34, "PBE0-D3(BJ)": 0.27, "r²SCAN-D4": -0.11}], "agreement": {"margin": 0.05, "all methods": {"on_each_member's_sign": {"agree": 0, "disagree": 1, "too_close_to_tell": 1}, "on_each_pair's_order": {"agree": 1, "disagree": 0}}, "PBE0-D3(BJ) against ωB97M-V": {"on_each_member's_sign": {"agree": 2, "disagree": 0}, "on_each_pair's_order": {"agree": 1, "disagree": 0}, "mean_difference": -0.06, "mean_absolute_difference_as_percent_of_the_mean_size": 16.0, "mean_absolute_difference_in_changes_between_members_as_percent_of_their_mean_size": 28.6}, "r²SCAN-D4 against ωB97M-V": {"on_each_member's_sign": {"agree": 0, "disagree": 1, "too_close_to_tell": 1}, "on_each_pair's_order": {"agree": 1, "disagree": 0}, "mean_difference": -0.435, "mean_absolute_difference_as_percent_of_the_mean_size": 116.0, "mean_absolute_difference_in_changes_between_members_as_percent_of_their_mean_size": 42.9}}}, {"quantity": "standard potential against the hydrogen electrode, in V, with no outer waters", "methods_and_checks": ["Single points in def2-TZVPD and SMD water, with any CCSD(T) in a local approximation (DLPNO) and near its basis limit, on B3LYP-D4's structures and vibrations of the lowest forms that a learned potential proposed, at 25 °C. Each species' form was chosen by ωB97M-V, allowing for outer waters, and so needn't be its lowest without them, or in another method. Against 76 potentials that were measured, or follow from measured constants, ωB97M-V's values with no outer waters were 0.47 V off on average (83% of their mean size), with a mean error of +0.43. The other methods' average misses were: PBE0-D3(BJ) 0.36, r²SCAN-D4 0.27, LC-ωPBE-D3(BJ) 0.44, CCSD(T) 0.29 (on 12). Between like-charged cases that differ only in the ion or the ligand, the 104 changes were off by 29% of their measured mean size, and 99% of the 83 of 0.2 V or more had the right sign. Within one oxidation state, the 46 changes were off by 18% of their measured mean size, and 100% of the 35 of 0.2 V or more had the right sign. The check of ωB97M-V, whose marks were 0.3 V, 50% and 85%, was missed."], "members": [{"member": "chloride", "note": "[VOCl(H₂O)₄]⁺ + e⁻ ⇌ [VCl(OH)₂(H₂O)₃].", "ωB97M-V": 0.5, "PBE0-D3(BJ)": 0.27, "r²SCAN-D4": -0.07, "LC-ωPBE-D3(BJ)": 0.31}, {"member": "fluoride", "note": "[VOF(H₂O)₄]⁺ + e⁻ ⇌ [VF(OH)₂(H₂O)₃].", "ωB97M-V": 0.36, "PBE0-D3(BJ)": 0.12, "r²SCAN-D4": -0.23, "LC-ωPBE-D3(BJ)": 0.17}], "agreement": {"margin": 0.05, "all methods": {"on_each_member's_sign": {"agree": 0, "disagree": 2}, "on_each_pair's_order": {"agree": 1, "disagree": 0}}, "PBE0-D3(BJ) against ωB97M-V": {"on_each_member's_sign": {"agree": 2, "disagree": 0}, "on_each_pair's_order": {"agree": 1, "disagree": 0}, "mean_difference": -0.235, "mean_absolute_difference_as_percent_of_the_mean_size": 54.7, "mean_absolute_difference_in_changes_between_members_as_percent_of_their_mean_size": 7.1}, "r²SCAN-D4 against ωB97M-V": {"on_each_member's_sign": {"agree": 0, "disagree": 2}, "on_each_pair's_order": {"agree": 1, "disagree": 0}, "mean_difference": -0.58, "mean_absolute_difference_as_percent_of_the_mean_size": 134.9, "mean_absolute_difference_in_changes_between_members_as_percent_of_their_mean_size": 14.3}, "LC-ωPBE-D3(BJ) against ωB97M-V": {"on_each_member's_sign": {"agree": 2, "disagree": 0}, "on_each_pair's_order": {"agree": 1, "disagree": 0}, "mean_difference": -0.19, "mean_absolute_difference_as_percent_of_the_mean_size": 44.2, "mean_absolute_difference_in_changes_between_members_as_percent_of_their_mean_size": 0.0}}}]}